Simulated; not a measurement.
{"material": "amorphous Si₅₄Sr₄₀Al₆ oxide", "family": "silicate glasses and oxynitrides", "design": {"base": "Si", "second": "Sr", "second_percent": 40, "third": "Al", "third_percent": 6, "fourth": null, "fourth_percent": 0, "nitrogen": 0}, "nominal_atomic_percent": {"Al": 2.33, "O": 61.09, "Si": 21.01, "Sr": 15.56}, "method": "One cell of this glass, which learned potentials quenched from the melt and DFT then relaxed. One cell's values scatter about the glass's. Springs kept the hot anions from pairing. So fast a quench leaves more disorder than a real glass has, and the composition may really crystallise or unmix. VASP then calculated the cells in r²SCAN+rVV10 at one k-point, without spin. A cell counts as relaxed if no force is over 0.15 eV/Å. A learned potential proposes how the ions follow a strain or a field, and directions in which it slides are pinned. That can leave one cell's modulus a fifth too high. The moduli are Voigt's averages, an upper bound. Neighbours are counted within 1.32 times the cation's usual distance to its three nearest anions, and their means are over the cations. The mean bond length averages each kind of bond's median. The formation energy is from the elements' crystals and molecules, whose runs had their own cutoff and k-meshes, with no correction. The electrons' responses are plain r²SCAN's. The spectrum is of independent electrons on a finer mesh, with the empty bands raised by HSE06's shift. Tauc's line is fitted where α is 30,000 to 200,000 per cm, and no gap is given where it ends well below the cells' lowest transitions. The index is at 633 nm, from ε∞ in a finite field, with that spectrum's dispersion.", "check_against_measurements": {"summary": "Against measurements on dense films and bulk glasses of oxides and oxynitrides, this method's mean error, and its root-mean-square error in a change, were: density 1% low and 5% (45 cases); Young's modulus 18% low and 21% (29 cases); index 1% high and 3% (34 cases); dielectric constant κ 3% low and 37% (76 cases); Tauc gap 13% low and 23% (31 cases, and 1 with no value). Over amorphous materials of all sorts, they were 1% high and 2% for 50 bond lengths, and 1% high and 13% for 53 coordination numbers. No formation energy or thermal conductivity was compared.", "properties": {"density": {"bar": "met", "least_change_taken_as_resolved": "12%"}, "Young's modulus": {"bar": "missed, with an error in a change of 21% (23% among films), against a bar of 11% and 64% for predicting no change", "least_change_taken_as_resolved": "26%"}, "refractive index": {"bar": "missed, with an error in a change of 4.1% among films, against a bar of 3.5% and 19% for predicting no change", "least_change_taken_as_resolved": "7%"}, "dielectric constant κ": {"bar": "missed, with an error in a change of 37% (45% among films), against a bar of 15% and 90% for predicting no change", "least_change_taken_as_resolved": "57%"}, "Tauc gap": {"bar": "missed, with an error in a change of 23%, against a bar of 9% and 39% for predicting no change", "least_change_taken_as_resolved": "26%"}, "mean bond length": {"bar": "missed, with an error in a change of 2.7% among films, against a bar of 2% and 22% for predicting no change", "least_change_taken_as_resolved": "4%"}, "mean coordination number": {"bar": "missed, with an error in a change of 13% (15% among films), against a bar of 10% and 69% for predicting no change", "least_change_taken_as_resolved": "17%"}}}, "atoms_in_the_cell": {"Al": 2, "O": 61, "Si": 21, "Sr": 16}, "density_g_per_cm3": 3.476, "youngs_modulus_gpa": 68.675, "mean_coordination": 5.128, "mean_bond_length_angstrom": 2.153, "formation_energy_ev_per_atom": -3.172, "static_dielectric_constant": 8.193, "refractive_index": 1.629, "tauc_gap_ev": 6.01, "bulk_modulus_gpa": 53.639, "shear_modulus_gpa": 26.688, "electronic_dielectric_constant": 2.613, "hse06_gap_between_levels_at_gamma_ev": 5.049, "failures": [], "structure_from_the_learned_potential": {"cubic_cell_side_angstrom": 11.39, "positions_angstrom": {"Al": [[7.637, 3.316, 6.952], [8.185, 3.563, 10.775]], "O": [[7.387, 1.553, 7.263], [11.346, 10.651, 8.052], [11.27, 8.898, 0.016], [7.334, 7.254, 2.429], [11.323, 3.378, 1.686], [3.964, 0.654, 4.882], [1.74, 7.16, 10.482], [4.548, 10.999, 7.172], [10.043, 2.146, 5.793], [3.24, 8.943, 0.785], [1.909, 2.448, 3.34], [2.435, 3.963, 1.237], [0.015, 4.332, 5.642], [7.573, 2.668, 9.484], [7.308, 9.852, 2.828], [11.368, 10.017, 5.496], [0.33, 10.292, 2.178], [6.339, 4.4, 7.379], [1.728, 1.782, 11.111], [8.802, 2.685, 0.793], [7.286, 6.397, 8.936], [2.815, 4.7, 5.448], [4.983, 6.583, 7.543], [5.563, 6.919, 10.943], [7.63, 0.019, 9.443], [0.095, 3.139, 7.969], [8.397, 0.684, 4.404], [2.893, 3.873, 10.025], [6.156, 8.658, 5.271], [5.811, 1.508, 2.483], [9.162, 4.111, 7.204], [8.24, 9.072, 7.018], [3.653, 0.14, 1.712], [1.656, 8.683, 7.165], [9.683, 10.916, 0.522], [1.156, 5.005, 3.41], [11.035, 7.074, 7.986], [7.391, 6.589, 6.291], [3.987, 7.052, 2.375], [9.595, 4.593, 10.546], [1.038, 6.67, 5.568], [5.359, 1.201, 9.058], [9.271, 5.071, 1.744], [2.59, 8.897, 3.55], [5.39, 10.007, 9.499], [6.932, 4.749, 11.145], [10.999, 6.36, 0.246], [2.149, 6.185, 7.92], [8.421, 6.851, 11.164], [1.329, 7.476, 1.781], [9.306, 2.962, 3.31], [5.428, 4.959, 3.641], [7.425, 9.272, 10.97], [9.647, 8.703, 2.185], [3.042, 11.064, 9.374], [5.992, 0.082, 0.269], [3.298, 2.012, 7.105], [8.655, 8.132, 4.531], [2.005, 11.24, 6.465], [4.328, 2.366, 0.41], [7.624, 3.154, 5.182]], "Si": [[6.476, 6.026, 7.552], [7.578, 8.201, 5.848], [8.822, 2.193, 4.666], [10.56, 3.471, 6.726], [4.886, 1.029, 1.256], [6.659, 10.519, 10.438], [0.867, 10.093, 6.834], [1.32, 5.096, 5.056], [6.963, 1.369, 8.813], [1.051, 7.126, 7.228], [9.739, 3.481, 1.846], [8.173, 8.502, 2.951], [2.831, 8.151, 2.131], [4.503, 11.203, 8.798], [9.523, 5.772, 0.267], [6.965, 6.275, 10.546], [0.763, 7.516, 0.259], [1.36, 3.65, 2.467], [3.468, 0.599, 6.397], [10.509, 9.803, 1.24], [2.812, 2.925, 11.322]], "Sr": [[7.659, 5.37, 3.932], [1.387, 1.345, 8.691], [8.065, 0.562, 1.855], [1.951, 11.365, 3.614], [4.841, 5.1, 1.311], [1.921, 10.824, 0.157], [9.393, 8.567, 9.234], [0.599, 5.083, 9.534], [5.661, 8.697, 1.274], [9.404, 11.14, 6.551], [4.229, 3.005, 4.189], [3.707, 7.846, 9.342], [4.309, 6.899, 4.802], [6.096, 10.994, 4.628], [3.73, 4.312, 7.774], [0.12, 8.281, 3.883]]}}, "structure_relaxed_by_dft": {"cubic_cell_side_angstrom": 11.302, "positions_angstrom": {"Al": [[7.533, 3.392, 6.74], [8.097, 3.583, 10.648]], "O": [[7.093, 1.689, 7.062], [10.978, 10.25, 8.077], [0.086, 8.806, 11.287], [7.192, 7.231, 2.128], [11.285, 3.415, 1.456], [3.705, 0.749, 5.1], [1.962, 6.874, 10.586], [4.259, 10.835, 7.404], [9.932, 2.052, 5.797], [2.912, 9.07, 0.882], [1.801, 2.079, 2.983], [2.609, 3.923, 1.358], [0.145, 4.097, 5.764], [7.533, 2.646, 9.372], [7.243, 9.824, 2.608], [11.127, 9.849, 5.486], [0.297, 10.257, 2.235], [6.237, 4.431, 7.23], [1.714, 2.206, 10.847], [8.713, 2.698, 0.752], [7.25, 6.414, 8.749], [2.883, 4.478, 5.406], [4.903, 6.635, 7.407], [5.552, 7.041, 10.717], [7.544, 0.031, 9.029], [11.227, 2.924, 8.106], [8.284, 0.653, 4.374], [3.507, 4.138, 10.224], [6.067, 8.697, 5.093], [6.101, 1.741, 2.422], [9.067, 4.093, 7.12], [8.209, 8.89, 6.824], [4.432, 11.108, 1.933], [1.535, 8.459, 7.147], [9.892, 10.927, 0.304], [1.139, 4.691, 3.444], [10.929, 6.759, 7.949], [7.225, 6.538, 6.045], [4.011, 7.331, 2.43], [9.551, 4.564, 10.451], [1.062, 6.458, 5.515], [5.243, 1.295, 9.052], [9.233, 5.061, 1.731], [2.387, 8.949, 3.702], [5.313, 10.051, 9.688], [6.859, 4.799, 10.979], [10.986, 6.329, 0.241], [2.145, 5.964, 7.894], [8.419, 6.839, 10.98], [1.32, 7.356, 1.92], [9.474, 2.775, 3.217], [5.254, 4.987, 3.483], [7.587, 9.274, 10.746], [9.566, 8.676, 1.966], [2.944, 11.093, 9.732], [6.388, 0.319, 0.171], [2.938, 1.868, 7.485], [8.515, 8.014, 4.265], [1.765, 11.044, 6.637], [4.216, 2.014, 0.5], [7.652, 3.234, 4.977]], "Si": [[6.386, 6.055, 7.392], [7.478, 8.148, 5.615], [8.792, 2.151, 4.58], [10.449, 3.342, 6.79], [5.275, 1.003, 1.265], [6.803, 10.522, 10.26], [0.66, 9.827, 6.867], [1.373, 4.867, 5.068], [6.808, 1.452, 8.635], [1.022, 6.862, 7.187], [9.708, 3.463, 1.766], [8.065, 8.448, 2.675], [2.706, 8.268, 2.266], [4.34, 11.207, 9.002], [9.5, 5.771, 0.233], [6.939, 6.325, 10.372], [0.921, 7.428, 0.327], [1.358, 3.477, 2.352], [3.224, 0.565, 6.621], [10.572, 9.744, 1.096], [3.016, 3.031, 11.251]], "Sr": [[7.483, 5.379, 3.686], [0.965, 0.993, 8.915], [8.341, 0.528, 1.843], [1.48, 11.23, 4.09], [4.683, 5.424, 1.153], [2.216, 0.01, 0.775], [9.402, 8.383, 9.053], [0.703, 4.838, 9.628], [5.476, 8.867, 1.084], [9.058, 11.066, 6.62], [4.202, 2.948, 3.874], [3.623, 7.808, 9.163], [4.245, 6.851, 4.808], [5.781, 10.939, 4.227], [3.764, 4.131, 7.772], [11.229, 8.091, 3.874]]}}, "run_times": ["melt and quench on the learned potential PET-MAD-S 1.6 (with VASP's single points, to correct its pressure), 6 runs (98 to 100 atoms): 5,431 to 6,584 s each on 4 vCPUs (AMD EPYC).", "r²SCAN+rVV10 relaxation in VASP, 6 runs (98 to 100 atoms): 281 to 1,032 s each on 16 vCPUs (AMD EPYC, Intel Xeon).", "r²SCAN response to a field in VASP, 4 runs (98 to 100 atoms): 1,357 to 2,162 s each on 16 vCPUs (AMD EPYC).", "r²SCAN+rVV10 force constants in VASP, 4 runs (98 to 100 atoms): 523 to 1,021 s each on 16 vCPUs (AMD EPYC, Intel Xeon).", "r²SCAN+rVV10 elastic constants in VASP, 6 runs (98 to 100 atoms): 513 to 1,558 s each on 16 vCPUs (AMD EPYC).", "HSE06 levels in VASP, 4 runs (98 to 100 atoms): 141 to 300 s each on 16 vCPUs (AMD EPYC, Intel Xeon).", "r²SCAN optical spectrum in VASP, 4 runs (98 to 100 atoms): 739 to 950 s each on 16 vCPUs (AMD EPYC)."]}